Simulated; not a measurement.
{"formula": "Y2Zn3Ga5", "space_group": "Ibam", "property": "plasma frequency and Fermi velocity", "method": {"name": "r²SCAN", "program": "The DFT code and BoltzTraP2 26.3.1", "known_error": "In our tests on 28 metals, its plasma frequencies missed the measured ones by 13% in the median and were mostly too high, most of all in the magnets Fe and FeSn, at 1.7 and 2.6 times the measured."}, "notes": ["The sums over the Fermi surface are at 300 K, without spin–orbit coupling. The plasma frequency is Drude's, unscreened. All electrons are taken to have one mean free path λ, which isn't calculated. Correlations that make electrons heavier are left out."], "caution": "Some of these results are doubtful; see the notes after them.", "values": {"plasma_frequency_eV": 4.3, "rms_fermi_velocity_1e5_m_per_s": 7.43, "resistivity_times_mean_free_path_1e-16_ohm_m2": 21.3, "lowest_plasma_frequency_eV": 3.51, "highest_plasma_frequency_eV": 4.73, "resistivity_times_mean_free_path_along_best_axis_1e-16_ohm_m2": 18.9, "resistivity_times_mean_free_path_along_worst_axis_1e-16_ohm_m2": 28.4}, "structure": {"cell": {"a": 10.672, "b": 11.658, "c": 5.822}, "sites": [["Y", "8j", 0.2482, 0.3748, 0], ["Zn", "4a", 0, 0, 0.25], ["Zn", "8j", 0.1352, 0.6266, 0], ["Ga", "4b", 0.5, 0, 0.25], ["Ga", "8g", 0, 0.2467, 0.25], ["Ga", "8j", 0.1421, 0.1206, 0]], "relaxed_in": "r²SCAN", "starting_structure": "a calculated one from the Alexandria database"}, "ground_state": {"method": "r²SCAN", "program": "dft", "energy_above_hull_meV_per_atom": 23, "magnetic_order": "none"}, "notes_on_the_results": {"notes": ["The plasma frequency is 4.73 eV along b, 4.57 along c and 3.51 along a, with a root mean square of 4.30. On their own k-mesh, these sums have 0.23 states per eV and atom at the Fermi level.", "The resistivity times λ is 18.9 × 10⁻¹⁶ Ω m² along b, 19.1 along c and 28.4 along a, with a harmonic mean of 21.3.", "A check of the slopes at some points suggests that the interpolation makes the plasma frequency about 5% too low."]}, "run_times": {"this_property": ["r²SCAN single point with band energies, 24 runs (20 atoms, 144 k-points): from 18 s (bands at 51 k-points) to 6.0 min (bands at 1,642 k-points) on 16 vCPUs, summing to 68 min.", "BoltzTraP2, band interpolation and Boltzmann transport, 5 runs (20 atoms, 6 bands): from 3 s (51 irreducible k-points) to 21 s (1,840 irreducible k-points) on 4 vCPUs (Intel Xeon), summing to 45 s.", "BoltzTraP2, band interpolation and Boltzmann transport, 2 runs (20 atoms, 6 bands): 92 s (5,067 irreducible k-points) and 16 min (14,775 irreducible k-points) on 32 vCPUs.", "Together these used 28 vCPU-hours."]}}